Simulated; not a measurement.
{"formula": "AgZnInTe3", "space_group": "Cm", "property": "Seebeck coefficient against doping and temperature", "of": {"carriers": "holes"}, "method": {"name": "Boltzmann equation at a constant relaxation time, on r²SCAN's bands with spin–orbit coupling and without rVV10", "program": "The DFT code and BoltzTraP2 26.3.1", "known_error": "In our tests on 18 doped crystals with gaps under 1 eV in r²SCAN, it missed 76 measured coefficients by 24 μV/K in the median, and nine in ten by under 100."}, "notes": ["BoltzTraP2 interpolated the bands from 474 k-points that symmetry leaves distinct, and misses further points near the edges by about 1 meV.", "The undoped values hang on the gap, and the coefficient above all on the assumption that electrons and holes have the same relaxation time. At 300 and 600 K they hold only for a perfect crystal, since a real one's defects can outnumber so few carriers. At 300 K the coefficient can be tens of μV/K off, since the sums count no state over 18 kT from the Fermi level.", "Each mass is that of one parabolic band with as many holes and the same conductivity or Seebeck coefficient. Those are of the holes alone, and count the undoped crystal's own among them.", "While one sign of carrier conducts, the coefficient depends on how the relaxation time changes with energy, and not on its length. The second set of values has scattering in proportion to the density of states, which in doped crystals missed measurements by more, nearly always falling short, and sometimes had the wrong sign.", "Doping only moves the Fermi level in the static crystal's bands, which is crude at 10²¹ per cm³. Phonon drag and polarons are left out, and whether the crystal can be so doped or so heated isn't calculated.", "The remaining notes are on the crystal's structure and ground state.", "r²SCAN+rVV10 puts Cu's and Ag's filled d levels too high, so such a compound's gap is typically 0.6 to 1.1 eV too narrow, and can close.", "With spin–orbit coupling a gap in r²SCAN+rVV10 is usually too narrow, so it needn't be nearer the real one than the gap without."], "caution": "Some of these results are doubtful; see the notes after them.", "values": {"net_doping_per_cm3": [1e+18, 1e+19, 1e+20, 1e+21], "seebeck_coefficient_microvolt_per_K": {"300 K": [406, 228, 107, 26], "600 K": [513, 351, 180, 53], "900 K": [1, 386, 230, 77]}, "seebeck_coefficient_with_scattering_by_density_of_states_microvolt_per_K": {"300 K": [290, 118, 33, 11], "600 K": [82, 232, 94, 22], "900 K": [-293, -4, 140, 37]}, "seebeck_coefficient_by_axis_microvolt_per_K": {"best conducting": {"300 K": [406, 227, 108, 24], "600 K": [528, 350, 178, 49], "900 K": [170, 397, 226, 73]}, "second": {"300 K": [417, 239, 113, 26], "600 K": [502, 361, 187, 47], "900 K": [-108, 373, 233, 68]}, "third": {"300 K": [362, 185, 59, 62], "600 K": [274, 326, 192, 110], "900 K": [-328, 235, 293, 147]}}, "conductivity_over_relaxation_time_1e18_per_ohm_m_s": {"300 K": [0.085, 0.78, 5.8, 37], "600 K": [0.063, 0.59, 5.2, 36], "900 K": [0.18, 0.52, 4.7, 35]}, "conductivity_over_relaxation_time_by_axis_1e18_per_ohm_m_s": {"best conducting": {"300 K": [0.2, 1.8, 14, 81], "600 K": [0.14, 1.4, 12, 79], "900 K": [0.29, 1.2, 11, 75]}, "second": {"300 K": [0.046, 0.43, 3.5, 25], "600 K": [0.037, 0.35, 3.2, 24], "900 K": [0.15, 0.32, 2.9, 22]}, "third": {"300 K": [0.012, 0.096, 0.45, 6.6], "600 K": [0.0074, 0.056, 0.41, 6.7], "900 K": [0.1, 0.064, 0.47, 7.1]}}, "undoped_seebeck_coefficient_microvolt_per_K": {"300 K": -465, "600 K": -253, "900 K": -176}, "undoped_seebeck_coefficient_with_scattering_by_density_of_states_microvolt_per_K": {"300 K": -799, "600 K": -404, "900 K": -266}, "undoped_seebeck_coefficient_by_axis_microvolt_per_K": {"best conducting": {"300 K": -155, "600 K": -79, "900 K": -48}, "second": {"300 K": -644, "600 K": -342, "900 K": -245}, "third": {"300 K": -816, "600 K": -454, "900 K": -332}}, "undoped_conductivity_over_relaxation_time_1e18_per_ohm_m_s": {"300 K": 7.6e-05, "600 K": 0.025, "900 K": 0.22}, "undoped_conductivity_over_relaxation_time_by_axis_1e18_per_ohm_m_s": {"best conducting": {"300 K": 0.0001, "600 K": 0.034, "900 K": 0.3}, "second": {"300 K": 6.7e-05, "600 K": 0.023, "900 K": 0.2}, "third": {"300 K": 5.7e-05, "600 K": 0.019, "900 K": 0.16}}, "undoped_carriers_of_each_sign_per_cm3": {"300 K": 190000000000000.0, "600 K": 7.8e+16, "900 K": 8.7e+17}, "fermi_level_below_the_valence_band_top_eV": {"300 K": [-0.05, 0.02, 0.11, 0.37], "600 K": [-0.18, -0.06, 0.08, 0.36], "900 K": [-0.31, -0.16, 0.03, 0.34]}, "conductivity_mass_in_electron_masses": {"300 K": [0.33, 0.36, 0.48, 0.75], "600 K": [0.47, 0.47, 0.54, 0.78], "900 K": [0.56, 0.56, 0.6, 0.81]}, "seebeck_mass_in_electron_masses": {"300 K": [0.5, 0.56, 0.84, 0.88], "600 K": [0.75, 0.77, 0.87, 0.89], "900 K": [0.85, 0.85, 0.89, 0.89]}, "highest_power_factor_over_relaxation_time_1e10_W_per_m_K2_s": {"300 K": 6.8, "600 K": 18, "900 K": 29}, "doping_at_that_power_factor_per_cm3": {"300 K": 1e+20, "600 K": 2e+20, "900 K": 3e+20}, "seebeck_coefficient_at_that_power_factor_microvolt_per_K": {"300 K": 95, "600 K": 139, "900 K": 155}, "with_a_coefficient_of_at_least_100_microvolt_per_K": {"highest_power_factor_over_relaxation_time_1e10_W_per_m_K2_s": {"300 K": 6.8}, "doping_at_that_power_factor_per_cm3": {"300 K": 1e+20}, "seebeck_coefficient_at_that_power_factor_microvolt_per_K": {"300 K": 101}}, "gap_of_these_bands_eV": 0.48}, "structure": {"cell": {"a": 14.823, "b": 4.45, "c": 6.367, "beta": 115.52}, "sites": [["Ag", "2a", 0, 0, 0], ["Zn", "2a", 0.3389, 0, 0.3382], ["In", "2a", 0.6688, 0, 0.6552], ["Te", "2a", 0.1746, 0, 0.9364], ["Te", "2a", 0.4945, 0, 0.2489], ["Te", "2a", 0.8377, 0, 0.5656]], "relaxed_in": "r²SCAN+rVV10", "starting_structure": "a calculated one, made by putting other elements into a structure from the Materials Project or the Crystallography Open Database and relaxing it with the learned potential PET-OMat"}, "ground_state": {"method": "r²SCAN+rVV10", "program": "dft", "energy_above_hull_meV_per_atom": 14, "magnetic_order": "none"}, "notes_on_the_results": {"notes": ["The undoped crystal's own electrons and holes change the coefficient by 10 μV/K or more up to 10¹⁸ per cm³ at 600 K and up to 10¹⁹ at 900 K, and the second set's often at heavier doping and lower temperature too. Those values hang on the gap, and on giving electrons and holes the same relaxation time. r²SCAN usually makes a gap too narrow. HSE06 gives these bands a gap of 0.87 eV.", "The bands have a gap of 0.48 eV, against a gap of 0.59 eV without spin–orbit coupling.", "Within 0.3 eV of their top, the valence bands have maxima at Γ (one valley) and at Γ (one valley, 0.24 eV lower).", "The values without an axis are for grains of all orientations side by side. In so low a symmetry the axes are the conductivity's principal ones, which are found anew at each doping and temperature. It can conduct under 5% as well along the third as it does at best, so the coefficient there is of little use, and a few carriers of the other sign can set it.", "The highest power factor is sought among the dopings of 10¹⁷ to 10²¹ per cm³ that give the coefficient the carriers' own sign, and leave the Fermi level within 0.5 eV of the gap. At 300 K its coefficient is under 100 μV/K in size, so the carriers' own conduction of heat would leave a poor thermoelectric."]}, "run_times": {"this_property": ["r²SCAN single point, 2 runs (6 atoms): 9 s (48 k-points) and 20 s (192 k-points) on 4 vCPUs (AMD EPYC).", "r²SCAN single point with band energies (6 atoms, 135 k-points, bands at 164 k-points): 15 s on 16 vCPUs (AMD EPYC).", "r²SCAN single point with band energies (6 atoms, 135 k-points, bands at 16 k-points): 21 s on 4 vCPUs (AMD EPYC).", "r²SCAN+SOC single point with band energies, 4 runs (6 atoms, 120 k-points): from 27 s (bands at 60 k-points) to 53 s (bands at 192 k-points) on 16 vCPUs (AMD EPYC), summing to 2.9 min.", "BoltzTraP2, band interpolation and Boltzmann transport (6 atoms, 8 bands, 474 irreducible k-points): 17 s on 4 vCPUs (Intel Xeon).", "BoltzTraP2, band interpolation and search for valleys (6 atoms, 8 bands, 474 irreducible k-points): 15 s on 4 vCPUs (Intel Xeon).", "Together these used 56 vCPU-minutes."]}}